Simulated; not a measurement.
{"formula": "SrAg6Al6", "space_group": "Immm", "property": "optical response and colour of a metal", "method": {"name": "r²SCAN", "program": "dft", "known_error": "In our tests on 21 metals, its reflectance near 633 nm missed the measured one by 4 percentage points in the median, but by 19 to 28 in copper, TiN and AuAl₂, and in an earlier test by 38 in VN."}, "notes": ["The spectrum is that of independent particles, without local fields or spin–orbit coupling. The free electrons' damping isn't calculated, but taken as 0.1 eV. The transitions between bands are smeared by 0.1 eV, and their lifetimes, which would smooth peaks and dips, are left out.", "A reflectance is a flat surface's at normal incidence, and the colour is that of its mirror reflection in daylight. They and ε are means over polarisations. The film is free-standing and has that mean ε, and the sunlight is AM1.5G. The sphere is far smaller than the wavelength, and a value for a range is a mean over photon energy.", "r²SCAN puts the filled d bands of Ag too high, so any transitions from them begin too low, in a true metal by some tenths of an eV.", "The lowest plasmon is taken as the first energy at which ε₁ rises through zero with an ε₂ under 2, or under 5 if that zero is sharp. The strongest peak of energy loss can lie far higher. Over 8 eV ε₁ often grazes zero, so the plasmon can be many eV wide, and another zero could have counted. Its energy hasn't been tested against measurement."], "structure": {"cell": {"a": 5.392, "b": 9.167, "c": 9.463}, "sites": [["Sr", "2a", 0, 0, 0], ["Ag", "4g", 0, 0.342, 0], ["Ag", "4i", 0, 0, 0.3481], ["Ag", "4j", 0.5, 0, 0.2008], ["Al", "4h", 0, 0.2645, 0.5], ["Al", "8k", 0.25, 0.25, 0.25]], "relaxed_in": "r²SCAN", "starting_structure": "a calculated one from the Alexandria database"}, "values": {"unscreened_plasma_energy_of_free_electrons_eV": 4.54, "least_unscreened_plasma_energy_over_polarisations_eV": 4.48, "polarisation_of_plasmon_and_onset": "none, as they are those of the mean ε", "lowest_plasmon_eV": 11.73, "interband_onset_eV": null, "reflectance_percent": {"450 nm": 65, "550 nm": 66, "633 nm": 69, "650 nm": 69}, "permittivity_at_633_nm": {"ε1": -14, "ε2": 23}, "interband_ε2": {"0.5 eV": 99, "0.75 eV": 79, "1 eV": 56, "1.25 eV": 40, "1.5 eV": 32, "2 eV": 21, "3 eV": 11, "5 eV": 4.1}, "plasmonic_quality_−ε1/ε2_at_633_nm": 0.64, "colour_CIELAB": {"L*": 85, "a*": 1, "b*": 1, "C*": 1}, "sunlight_absorbed_by_an_opaque_piece_percent": 30, "daylight_through_a_10_nm_film_percent": 21, "width_of_hyperbolic_range_eV": 0.0, "absorption_of_a_small_sphere_in_water_um2_per_um3": {"400 to 700 nm": 13, "700 to 1350 nm": 3.5}, "mean_interband_ε2_from_800_to_2500_nm": 59}, "ground_state": {"method": "r²SCAN", "program": "dft", "energy_above_hull_meV_per_atom": 17, "magnetic_order": "none"}, "notes_on_the_results": {"notes": ["The free electrons' plasma energy is 4.54 eV (4.5 along a, 4.6 along b and 4.5 along c). With the transitions between bands, the lowest plasmon lies at 11.73 eV, where the mean ε₁ rises through zero and ε₂, with the free electrons' part, is 1.2.", "The mean ε₂ of the transitions between bands is already over 1 at 0.3 eV, the lowest energy that is looked at, so no onset is given. A clear window, in which it stays under 1 just above the plasmon, is looked for only where the plasmon lies under 5 eV.", "At 633 nm, by axis, ε is −19 + 24i along a, −6.3 + 20i along b and −17 + 24i along c. Depending on the polarisation, it reflects 74% along a, 60% along b and 72% along c, a contrast of 13 points by the unrounded values.", "The absorption of a small sphere of it in water has no strong, clear peak between 0.5 and 5 eV, but rises to 134 μm² per μm³ by 5 eV. The sphere's plasmon needs ε₁ near −3.5 and a small ε₂."]}, "run_times": {"this_property": ["r²SCAN single point with independent-particle optics (13 atoms, 256 k-points, 128-point k-mesh for the optics, 147 bands, k·p interpolation between the k-points): 1.8 min on 4 vCPUs (AMD EPYC)."]}}